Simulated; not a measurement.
{"formula": "SrLaCuRuO6", "space_group": "Pc", "property": "magnetic ordering temperature, exchange couplings and magnons", "method": {"name": "r²SCAN+U (U = 3 eV on Cu) fit to collinear orders' energies, with a classical Monte Carlo", "program": "The DFT code and UppASD 6.0.2", "known_error": "Our tests had too few crystals with such spins to give its error."}, "notes": ["These values belong to the calculated collinear order, which may well not be the real one, and another order would have others.", "The couplings are from the energies of collinear orders, with the relaxed crystal held. 23 runs were made, in cells of up to 40 atoms. The k-meshes have 16 to 36 points.", "Without a U, this fit gave KCuF₃ five times its measured temperature, so with spins on Cu its temperatures may be far too high.", "The Curie–Weiss temperature is much rougher than an ordering temperature, and can have the wrong sign where couplings compete.", "A coupling's neighbours are the number of such pairs that an atom of its first site has, on average.", "With a U the couplings and magnons may still be too strong. Classical spins order too low, which can hide that in the temperature.", "The remaining notes are on the crystal's structure and ground state.", "r²SCAN+U can choose the wrong magnetic order, or give one to a crystal that really has none.", "Where Cu is beyond divalent, the gap and the moments can be false: r²SCAN with a U gave both to LaCuO₃, whose films are paramagnetic metals (Wang et al., arXiv:2504.07369, 2025)."], "caution": "Some of these results are doubtful; see the notes after them.", "structure": {"cell": {"a": 5.672, "b": 5.702, "c": 9.47, "beta": 126.37}, "sites": [["Sr", "2a", 0, 0.2172, 0], ["La", "2a", 0.4914, 0.2923, 0.5004], ["Cu", "2a", 0.7481, 0.2441, 0.251], ["Ru", "2a", 0.2471, 0.247, 0.7492], ["O", "2a", 0.0146, 0.4583, 0.7841], ["O", "2a", 0.0924, 0.0294, 0.291], ["O", "2a", 0.4174, 0.4849, 0.2123], ["O", "2a", 0.4811, 0.0485, 0.7087], ["O", "2a", 0.5624, 0.2682, 1.001], ["O", "2a", 0.9135, 0.2342, 0.4987]], "relaxed_in": "r²SCAN+U (U = 3 eV on Cu)", "starting_structure": "a calculated one from the Materials Project"}, "values": {"neel_temperature_K": null, "mean_field_temperature_K": null, "curie_weiss_temperature_K": -85, "model_keeps_the_order": null, "magnon_bandwidth_meV": null, "mean_spins_with_what_they_induce_μB": {"Cu": 1.0, "Ru": 3.0}, "chief_couplings": [{"pair": "Cu–Ru", "distance_Å": 3.8, "neighbours": 1, "spins": "opposed", "J_meV": -10.4}, {"pair": "Cu–Ru", "distance_Å": 3.83, "neighbours": 1, "spins": "parallel", "J_meV": 2.5}, {"pair": "Cu–Ru", "distance_Å": 3.99, "neighbours": 1, "spins": "opposed", "J_meV": -2.3}, {"pair": "Cu–Ru", "distance_Å": 3.99, "neighbours": 1, "spins": "parallel", "J_meV": -1.6}, {"pair": "Cu–Ru", "distance_Å": 4.06, "neighbours": 1, "spins": "parallel", "J_meV": 2.6}, {"pair": "Cu–Ru", "distance_Å": 4.06, "neighbours": 1, "spins": "opposed", "J_meV": 1.5}, {"pair": "Ru–Ru", "distance_Å": 5.51, "neighbours": 2, "spins": "parallel", "J_meV": -2.8}, {"pair": "Ru–Ru", "distance_Å": 5.54, "neighbours": 2, "spins": "opposed", "J_meV": -2.6}, {"pair": "Ru–Ru", "distance_Å": 5.54, "neighbours": 2, "spins": "opposed", "J_meV": -1.9}, {"pair": "Ru–Ru", "distance_Å": 5.57, "neighbours": 2, "spins": "parallel", "J_meV": -1.9}, {"pair": "Cu–Cu", "distance_Å": 5.67, "neighbours": 2, "spins": "opposed", "J_meV": -4.1}]}, "ground_state": {"method": "r²SCAN+U", "program": "dft", "energy_above_hull_meV_per_atom": 0, "magnetic_order": "antiferromagnetic"}, "notes_on_the_results": {"notes": ["They are fitted to E = −Σ J e·e over pairs of unit vectors, so a positive J favours parallel spins. There are 16 couplings, out to 5.7 Å, which take in those of longer bonds. Of the couplings, 5 are too small to tell from none, and taken as none. The fit misses the energies by 0.93 meV per spin, where those energies span 21 meV per spin. So large a misfit could hide weak couplings that matter, so the results are rough.", "All of one atom's couplings add up to: Cu +22.9, Ru +14.3 meV. In such a sum each counts as positive where it favours this order. In the model, parallel spins lie 20 meV per spin above this order, with the structure held.", "Cooled in UppASD, the model ends in a spiral or canted state, 0.51 meV per spin below this order. That gain is 5.2% of the cooled state's energy. In that state the Ru–Ru pairs at 5.51 Å that are parallel in this order have a mean cosine of −0.10, and the Ru–Ru pairs at 5.57 Å that are parallel in this order have a mean cosine of −0.10. The gain is under twice what the fit misses its own energies by, so it doesn't show which state is really lower.", "In a classical Monte Carlo (UppASD) the cooled state orders at 32 K, against 80 K in mean field. Since that state isn't the collinear order that was calculated, neither of its temperatures is given as a value.", "With the same couplings, quantum spins that all had one S would have mean-field and Curie–Weiss temperatures (S + 1)/S times as large as these classical ones. But the model's moments differ in size, and if the real spins do too, no such factor holds.", "The remaining notes are on the crystal's structure and ground state.", "The crystal has moments on Ru, which has no U, and in our tests on such compounds the gap in r²SCAN+U was typically a third of HSE06's.", "The ground state leaves out spin–orbit coupling, which is strong on Ru, and can change or remove the moments, and with them the order and any gap."]}, "run_times": {"this_property": ["r²SCAN+U single point, 21 runs (spin-polarised): from 17 s (20 atoms, 36 k-points) to 46 s (40 atoms, 16 k-points) on 16 vCPUs, summing to 11 min.", "r²SCAN+U single point, 2 runs (20 atoms, 36 k-points, spin-polarised): 32 to 34 s each on 4 vCPUs (AMD EPYC).", "UppASD, classical Heisenberg Monte Carlo temperature scan with the model's ground state (8 spins and 44 couplings per cell, supercells of some thousands of spins): 23 s on 16 vCPUs (AMD EPYC).", "Together these used 3.1 vCPU-hours."]}}